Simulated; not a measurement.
{"formula": "Ba2CaCu3O6", "space_group": "P4/mmm", "property": "band gap", "method": {"name": "HSE06, without phonons or spin–orbit coupling", "program": "dft", "known_error": "In our tests HSE06 left no gap in two magnets that are measured to have one of about 1 eV or more."}, "notes": ["The calculation keeps the crystal's symmetry, so it could miss a gap that needs orbitals or charges to order, or atoms to pair.", "The remaining notes are on the crystal's structure and ground state.", "Without a U, r²SCAN can turn an insulating oxide or halide with moments into a metal.", "r²SCAN can give a metal moments that are too large, or that the real one lacks, and can choose the wrong order."], "caution": "The crystal's structure or ground state is in some doubt; see the notes after the results.", "structure": {"cell": {"a": 3.82, "c": 12.145}, "sites": [["Ba", "2g", 0, 0, 0.2959], ["Ca", "1a", 0, 0, 0], ["Cu", "1d", 0.5, 0.5, 0.5], ["Cu", "2h", 0.5, 0.5, 0.1281], ["O", "2h", 0.5, 0.5, 0.3553], ["O", "4i", 0, 0.5, 0.1274]], "relaxed_in": "r²SCAN", "starting_structure": "a calculated one, made by putting other elements into a structure from the Materials Project or the Crystallography Open Database and relaxing it with the learned potential PET-OMat"}, "values": {"band_gap_eV": 0.0, "sizes_of_the_largest_moments_within_atomic_spheres_μB": {"Cu": 0.57, "O": 0.16}}, "ground_state": {"method": "r²SCAN", "program": "dft", "energy_above_hull_meV_per_atom": 26, "band_gap_eV": 0.0, "magnetic_order": "antiferromagnetic", "kind_of_order_is_decided_in_this_method": false}, "notes_on_the_results": {"notes": ["The remaining notes are on the crystal's structure and ground state.", "The magnetic order is undecided, since the lowest states are too close to rank with confidence."]}, "run_times": {"this_property": ["HSE06 single point with band energies, 2 runs (24 atoms, 75 k-points, bands at 5 k-points, spin-polarised): 18 to 23 min each on 32 vCPUs (AMD EPYC).", "PBEsol+U single point, 2 runs (24 atoms, 9 k-points, spin-polarised): 9 to 10 s each on 4 vCPUs (AMD EPYC).", "PBEsol+U search for the lowest filling of the orbitals (24 atoms, 9 k-points, spin-polarised, light settings): 80 s on 4 vCPUs (AMD EPYC).", "Together these used 22 vCPU-hours."]}}